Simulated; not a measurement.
{"formula": "EuCuGa3", "space_group": "I4mm", "property": "magnetic ordering temperature, exchange couplings and magnons", "method": {"name": "r²SCAN+U (U = 5.4 eV on Eu) linear response, with a classical Monte Carlo", "program": "The DFT code and UppASD 6.0.2"}, "notes": ["These values belong to the calculated collinear order, which may well not be the real one, and another order would have others.", "The spins are turned slightly, with all the electrons free to relax, and the energy is mapped on E = −Σ J e·e over pairs of unit vectors, so a positive J favours parallel spins.", "The model leaves out anisotropy, which can hold a collinear order against a small gain.", "The Curie–Weiss temperature is much rougher than an ordering temperature, and can have the wrong sign where couplings compete.", "A coupling's neighbours are the number of such pairs that an atom of its first site has, on average.", "The remaining notes are on the crystal's structure and ground state.", "r²SCAN puts Eu's filled 4f levels too high, which narrows the gap of a compound of divalent Eu or closes it, and its volume can be 5% too small.", "r²SCAN can choose the wrong magnetic order in a metal."], "caution": "Some of these results are doubtful; see the notes after them.", "structure": {"cell": {"a": 4.218, "c": 10.531}, "sites": [["Eu", "2a", 0, 0, 0], ["Cu", "2a", 0, 0, 0.3734], ["Ga", "2a", 0, 0, 0.6017], ["Ga", "4b", 0, 0.5, 0.2536]], "relaxed_in": "r²SCAN", "starting_structure": "a measured one from the Crystallography Open Database"}, "values": {"neel_temperature_K": null, "mean_field_temperature_K": null, "curie_weiss_temperature_K": -31, "model_keeps_the_order": false, "magnon_bandwidth_meV": null, "mean_spins_with_what_they_induce_μB": {"Eu": 7.09}, "chief_couplings": [{"pair": "Eu–Eu", "distance_Å": 4.22, "neighbours": 4, "spins": "opposed", "J_meV": -1.71}, {"pair": "Eu–Eu", "distance_Å": 5.97, "neighbours": 4, "spins": "parallel", "J_meV": 0.97}, {"pair": "Eu–Eu", "distance_Å": 6.05, "neighbours": 8, "spins": "half opposed", "J_meV": -0.11}, {"pair": "Eu–Eu", "distance_Å": 8.44, "neighbours": 4, "spins": "parallel", "J_meV": 0.13}, {"pair": "Eu–Eu", "distance_Å": 8.5, "neighbours": 16, "spins": "half opposed", "J_meV": -0.28}, {"pair": "Eu–Eu", "distance_Å": 9.43, "neighbours": 8, "spins": "opposed", "J_meV": -0.17}, {"pair": "Eu–Eu", "distance_Å": 10.38, "neighbours": 8, "spins": "half opposed", "J_meV": 0.15}]}, "ground_state": {"method": "r²SCAN", "program": "dft", "energy_above_hull_meV_per_atom": 0, "magnetic_order": "antiferromagnetic"}, "notes_on_the_results": {"notes": ["Europium's couplings are weak, so they can be sensitive to the PAW data, to the U, and to the orbitals on which that acts, which here are orthogonalised pseudo-atomic ones.", "In this calculation it is a metal.", "All of one atom's couplings add up to: Eu +11.2 meV. In such a sum each counts as positive where it favours this order. The model fades them out between 12 and 24 Å, and each sum is of the faded ones, though the chief couplings are given whole. Pairs that the crystal's symmetry relates have different couplings in this order, which no Heisenberg model on a rigid lattice would give. The couplings are therefore averaged, and then add up to: Eu +11.5 meV. In the model, parallel spins lie 9.7 meV per spin above this order, with the structure held.", "Cooled in UppASD, the model ends in a spiral or canted state, 1.3 meV per spin below this order. That gain is 18.7% of the cooled state's energy. In that state the Eu–Eu pairs at 8.50 Å that are opposed in this order have a mean cosine of 0.00, and the Eu–Eu pairs at 8.50 Å that are parallel in this order have a mean cosine of 0.00. That is for the averaged couplings. With those that were calculated, a small turn lowers this order's energy markedly, so a canted state or another order may lie lower.", "In a classical Monte Carlo (UppASD) the cooled state orders at 43 K, against 55 K in mean field. Since that state isn't the collinear order that was calculated, neither of its temperatures is given as a value. Couplings from small turns may not hold so far from the calculated order, so they suggest only that turning some spins would lower it.", "The response is on a k-mesh of 675 points, with a smearing of 0.1 eV.", "A metal's distant couplings converge slowly. In our test on 142 metals of up to 16 atoms, by the force theorem, a k-mesh 1.5 times as fine, with the couplings faded out by 36 Å, changed the mean-field temperature by a median 1%. It changed those stiffnesses and magnon speeds that we would give as values by a median 3%, and one in ten by over 14%, and it reversed the order's stability against small turns in 9 of the metals."]}, "run_times": {"this_property": ["r²SCAN+U single point (10 atoms, 96 k-points, spin-polarised, light settings): 18 s on 4 vCPUs (AMD EPYC).", "r²SCAN+U single point with exchange couplings (10 atoms, 675 k-points, spin-polarised): 40 min on 16 vCPUs (Intel Xeon).", "UppASD, classical Heisenberg Monte Carlo temperature scan with the model's ground state (2 spins and 616 couplings per cell, supercells of some thousands of spins): 8.6 min on 2 vCPUs (AMD EPYC).", "Together these used 11 vCPU-hours."]}}